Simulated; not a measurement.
{"material": "amorphous Sc₀.₉Ta₀.₁O₁.₃₇N₀.₁₅ on monolayer WSe₂", "family": "amorphous insulators on monolayer channels", "design": {"channel": "WSe2", "host": "Sc", "guest": "Ta", "share": 0.1, "nitrogen": 0.1}, "what": "one periodic stack of partly crystallised Sc₀.₉Ta₀.₁O₁.₃₇N₀.₁₅ and monolayer WSe₂, with two interfaces", "formula": "Sc45Ta5W12H8N8O72Se24", "method": "A stack is periodic, with one perfect trigonal prismatic sheet of 12 formula units between the two faces of a film of the insulator. The film was melted and quenched alone by the learned potential PET-MAD, with every mass set to 25 u, and four hydrogens on each face, which extra anions balance (two H₂O in an oxide). Restraints kept it within 21 Å, the anions apart, and each hydrogen on an anion near its face. That potential, with D3's dispersion, laid the sheet on the film and set the stack's height. Then r²SCAN+rVV10 relaxed its atoms for up to about eight steps at Γ, and r²SCAN at one other k-point lined up the sheet and the film's middle by the potentials at their atoms. The insulator's edges are medians over 6 cells of the glass alone, which PET-MAD quenched and r²SCAN relaxed. They are from PBE0 with 1/ε∞ of exact exchange, in one snapshot of PET-MAD's zero-point and 300 K vibrations. The sheet is cut from the 2H crystal, as r²SCAN+rVV10 relaxes that. Its edges are the free sheet's in HSE06, each moved as spin–orbit coupling moves r²SCAN's. The code is our DFT code, but for the crystal, the spin–orbit shifts and the glass's ε∞, which are VASP's.", "check_against_measurements": {"summary": "This method failed its check, against 20 barriers for holes by photoemission on MoS₂ and WS₂ of one or more layers. A change of insulator was 1.31 eV off (root mean square), where 0.5 was allowed and predicting no change gives 1.28. The values were 1.0 eV off, and the worst, one each of TiO₂ and ZnO, 2.5 eV. Three changes of channel on silica were 0.95 eV off, against 0.57. Six conduction edges by internal photoemission were from 0.4 eV too low to 1.4 eV too high. These figures are from before hydrogen was tethered to the anions in the melt. The channel's gap, which the barrier for electrons subtracts, is unchecked, as are the density, the permittivity and the bonds.", "properties": {}}, "caveats": ["The barriers rest on the dipoles of the film's faces, which the potential and the assumed amount of hydrogen set, and the standard errors leave that out. The potential feels no long-range field, and nothing keeps a film unpolarised. So a stack's barriers are for the film's middle, between faces whose own can differ by 2 eV. An insulator that is grown on a sheet may meet it quite differently, and its screening of the sheet's gap isn't included.", "A stack has a gap if r²SCAN gives it over 0.3 eV at its one k-point. The others are averaged in, and the mean is unsound if they are the majority.", "By our own rule, a cell is partly crystallised if its cations' strongest Bragg peak is over half a perfect crystal's. Glassy ones have 0.15 to 0.4 of it, and some lie between.", "The hybrid's gaps of these glasses can miss those of real films by about 2 eV either way. Silica's is 9.9 eV against a measured 8.9 (Afanas'ev and Stesmans, 2000).", "The quick quench leaves defects in some films, such as molecules of water, or silicon with under four anions."], "this_stack": {"electron_barrier_ev": 1.829, "hole_barrier_ev": 1.245, "r2scan_gap_at_one_k_point_ev": 2.116}, "mean_of_all_stacks": {"electron_barrier_ev": 1.68, "hole_barrier_ev": 1.401, "percent_with_a_gap": 100.0}, "partly_crystallised": true, "strongest_bragg_peak_of_the_cations": 0.508, "closest_pair_across_without_hydrogen": {"atoms": "Se–O", "angstrom": 2.87}, "hydrogens_on_no_anion": 0, "oxygens_with_two_or_more_hydrogens": 0, "quench_ps": 13.8, "structure_from_learned_potential": {"lattice_angstrom": [[11.424, 0.0, 0.0], [-5.712, 9.894, 0.0], [0.0, 0.0, 22.161]], "sites_fractional": [["W", 0.2236, 0.6916, 0.0652], ["Se", 0.8901, 0.3587, 0.9897], ["Se", 0.8916, 0.3591, 0.1401], ["W", 0.3914, 0.0247, 0.0665], ["Se", 0.0576, 0.6916, 0.9899], ["Se", 0.0575, 0.6926, 0.1401], ["W", 0.2268, 0.1939, 0.0648], ["Se", 0.8916, 0.8586, 0.989], ["Se", 0.8906, 0.8587, 0.1391], ["W", 0.3921, 0.5259, 0.0645], ["Se", 0.0586, 0.1921, 0.9894], ["Se", 0.0575, 0.1915, 0.1378], ["W", 0.5568, 0.8577, 0.0646], ["Se", 0.2247, 0.5259, 0.9892], ["Se", 0.2245, 0.5247, 0.1392], ["W", 0.5594, 0.3624, 0.0662], ["Se", 0.2276, 0.0271, 0.991], ["Se", 0.224, 0.0256, 0.14], ["W", 0.7242, 0.6923, 0.0645], ["Se", 0.3926, 0.3596, 0.9897], ["Se", 0.3922, 0.3601, 0.1399], ["W", 0.8897, 0.0244, 0.0639], ["Se", 0.5579, 0.692, 0.9891], ["Se", 0.558, 0.6921, 0.1398], ["W", 0.7255, 0.1918, 0.0657], ["Se", 0.3895, 0.858, 0.9909], ["Se", 0.391, 0.8571, 0.1405], ["W", 0.8907, 0.5259, 0.0653], ["Se", 0.5584, 0.1953, 0.9937], ["Se", 0.559, 0.1933, 0.1412], ["W", 0.0577, 0.8587, 0.0645], ["Se", 0.7248, 0.5257, 0.9898], ["Se", 0.7255, 0.5282, 0.1407], ["W", 0.0577, 0.3593, 0.0641], ["Se", 0.7231, 0.0255, 0.9894], ["Se", 0.7229, 0.0226, 0.1392], ["O", 0.1325, 0.2969, 0.6916], ["Sc", 0.5722, 0.8656, 0.3105], ["Sc", 0.4249, 0.7097, 0.4337], ["Sc", 0.8414, 0.3709, 0.5159], ["O", 0.8845, 0.227, 0.4608], ["Sc", 0.7347, 0.6852, 0.3213], ["N", 0.7231, 0.4091, 0.8023], ["O", 0.099, 0.0461, 0.7315], ["O", 0.9189, 0.8832, 0.3759], ["O", 0.4274, 0.3034, 0.5757], ["Sc", 0.6775, 0.5446, 0.4625], ["O", 0.9829, 0.0573, 0.8323], ["O", 0.179, 0.6504, 0.6003], ["Ta", 0.026, 0.9261, 0.8054], ["N", 0.1702, 0.9557, 0.8561], ["Ta", 0.7728, 0.7362, 0.6611], ["O", 0.8667, 0.1226, 0.7151], ["O", 0.448, 0.8139, 0.5765], ["Sc", 0.6976, 0.7427, 0.802], ["N", 0.7706, 0.7382, 0.5035], ["O", 0.9073, 0.2892, 0.8098], ["O", 0.1524, 0.3638, 0.4738], ["Sc", 0.25, 0.6831, 0.3217], ["O", 0.7464, 0.5351, 0.3824], ["Sc", 0.885, 0.0203, 0.3136], ["O", 0.9497, 0.5996, 0.5255], ["Sc", 0.7073, 0.1399, 0.408], ["N", 0.0677, 0.4964, 0.2866], ["O", 0.8294, 0.2822, 0.3485], ["Sc", 0.2379, 0.191, 0.3035], ["O", 0.7861, 0.3703, 0.6045], ["Sc", 0.2685, 0.1073, 0.5653], ["Sc", 0.9964, 0.2033, 0.5282], ["O", 0.6276, 0.5824, 0.613], ["O", 0.4244, 0.5683, 0.4917], ["O", 0.4167, 0.8422, 0.3737], ["Sc", 0.647, 0.0185, 0.5595], ["O", 0.6606, 0.164, 0.5007], ["O", 0.4121, 0.1932, 0.2932], ["O", 0.5853, 0.2888, 0.6951], ["O", 0.5039, 0.0483, 0.878], ["Sc", 0.0738, 0.6701, 0.4515], ["N", 0.3871, 0.2426, 0.8154], ["O", 0.306, 0.0951, 0.6559], ["O", 0.2313, 0.6018, 0.7294], ["O", 0.345, 0.7435, 0.8318], ["Sc", 0.753, 0.2931, 0.7354], ["O", 0.3906, 0.042, 0.5283], ["O", 0.3438, 0.347, 0.3585], ["Sc", 0.9555, 0.774, 0.5507], ["O", 0.8782, 0.1516, 0.2511], ["N", 0.0911, 0.8588, 0.4729], ["Sc", 0.8903, 0.5916, 0.7699], ["O", 0.8942, 0.6769, 0.2858], ["Sc", 0.5508, 0.4151, 0.7668], ["O", 0.7331, 0.8453, 0.2807], ["O", 0.8722, 0.759, 0.8307], ["Sc", 0.6735, 0.9571, 0.6913], ["O", 0.5402, 0.1744, 0.3963], ["O", 0.0165, 0.3945, 0.5618], ["O", 0.7247, 0.6114, 0.7302], ["O", 0.6705, 0.8214, 0.6256], ["O", 0.2386, 0.1608, 0.4719], ["Sc", 0.5193, 0.9145, 0.811], ["N", 0.9351, 0.4698, 0.7135], ["Sc", 0.211, 0.5295, 0.5413], ["O", 0.6226, 0.8732, 0.4898], ["O", 0.0534, 0.0093, 0.2654], ["Sc", 0.0596, 0.3143, 0.2632], ["Sc", 0.8337, 0.0842, 0.8029], ["Sc", 0.0225, 0.344, 0.4023], ["O", 0.6481, 0.0811, 0.762], ["Ta", 0.0936, 0.0006, 0.4342], ["O", 0.5244, 0.5717, 0.8099], ["Sc", 0.4544, 0.073, 0.6897], ["Sc", 0.3825, 0.5096, 0.3006], ["Sc", 0.5153, 0.2181, 0.4834], ["O", 0.137, 0.1884, 0.5873], ["O", 0.4085, 0.6934, 0.2743], ["O", 0.3914, 0.3818, 0.7122], ["Sc", 0.2166, 0.7598, 0.771], ["O", 0.9468, 0.0212, 0.4734], ["Sc", 0.363, 0.5937, 0.7927], ["Sc", 0.6248, 0.3978, 0.6096], ["O", 0.1945, 0.0188, 0.3608], ["Sc", 0.2323, 0.258, 0.7647], ["O", 0.052, 0.6065, 0.8229], ["O", 0.2958, 0.559, 0.3768], ["Sc", 0.9891, 0.1005, 0.6571], ["O", 0.2102, 0.4045, 0.8037], ["O", 0.1511, 0.8927, 0.5839], ["O", 0.5049, 0.3782, 0.4386], ["O", 0.7181, 0.3834, 0.2794], ["O", 0.2454, 0.347, 0.2518], ["O", 0.8456, 0.0914, 0.5867], ["Sc", 0.3271, 0.3758, 0.4464], ["Sc", 0.0601, 0.8376, 0.3119], ["Sc", 0.0706, 0.4085, 0.7436], ["O", 0.3494, 0.5458, 0.6087], ["O", 0.288, 0.8535, 0.6819], ["Sc", 0.8987, 0.512, 0.3368], ["Sc", 0.9678, 0.5286, 0.6242], ["Sc", 0.2896, 0.8424, 0.5502], ["O", 0.6752, 0.4029, 0.5151], ["O", 0.7431, 0.9921, 0.3793], ["O", 0.5866, 0.0433, 0.641], ["Sc", 0.4191, 0.0332, 0.3318], ["O", 0.9619, 0.4783, 0.4238], ["Ta", 0.7639, 0.861, 0.4481], ["Sc", 0.1363, 0.9151, 0.6723], ["Sc", 0.5433, 0.6842, 0.5641], ["O", 0.7862, 0.8597, 0.7287], ["Sc", 0.3063, 0.3569, 0.6331], ["O", 0.563, 0.5221, 0.2951], ["O", 0.2494, 0.8615, 0.2764], ["O", 0.9426, 0.8994, 0.6322], ["O", 0.0556, 0.7962, 0.7477], ["O", 0.8905, 0.6631, 0.6341], ["O", 0.0895, 0.7065, 0.3618], ["Ta", 0.3564, 0.0774, 0.8429], ["O", 0.376, 0.9852, 0.7761], ["O", 0.5006, 0.7983, 0.7307], ["Sc", 0.5413, 0.3575, 0.346], ["N", 0.5776, 0.0407, 0.2897], ["Sc", 0.7389, 0.2084, 0.2667], ["O", 0.6809, 0.9022, 0.8363], ["O", 0.6251, 0.719, 0.3952], ["Sc", 0.3465, 0.7168, 0.6574], ["O", 0.2535, 0.6949, 0.4821], ["O", 0.0562, 0.2162, 0.3425], ["H", 0.0593, 0.5317, 0.2449], ["H", 0.0277, 0.9942, 0.2234], ["H", 0.2816, 0.8776, 0.2352], ["H", 0.7044, 0.4325, 0.2473], ["H", 0.7213, 0.3819, 0.8463], ["H", 0.57, 0.1, 0.9085], ["H", 0.068, 0.6288, 0.8651], ["H", 0.919, 0.3491, 0.8427]]}, "structure_after_r2scan": {"lattice_angstrom": [[11.424, 0.0, 0.0], [-5.712, 9.894, 0.0], [0.0, 0.0, 22.161]], "sites_fractional": [["W", 0.3011, 0.7051, 0.056], ["Se", 0.9676, 0.372, 0.9812], ["Se", 0.9695, 0.3722, 0.1317], ["W", 0.4695, 0.0382, 0.0573], ["Se", 0.1333, 0.7046, 0.9807], ["Se", 0.1347, 0.7067, 0.1311], ["W", 0.3021, 0.2083, 0.0567], ["Se", 0.9658, 0.8703, 0.9802], ["Se", 0.9673, 0.8716, 0.1307], ["W", 0.4672, 0.5386, 0.0565], ["Se", 0.1353, 0.2062, 0.98], ["Se", 0.1326, 0.2042, 0.1308], ["W", 0.6331, 0.8707, 0.0554], ["Se", 0.3016, 0.5391, 0.9802], ["Se", 0.3008, 0.5391, 0.1318], ["W", 0.6347, 0.3744, 0.0585], ["Se", 0.3048, 0.0425, 0.9823], ["Se", 0.3006, 0.039, 0.1312], ["W", 0.8, 0.7048, 0.0563], ["Se", 0.4696, 0.3734, 0.9813], ["Se", 0.4665, 0.3734, 0.1335], ["W", 0.967, 0.0379, 0.0549], ["Se", 0.6337, 0.7042, 0.9802], ["Se", 0.6335, 0.7054, 0.1319], ["W", 0.8032, 0.2045, 0.0574], ["Se", 0.4669, 0.872, 0.9808], ["Se", 0.4677, 0.8702, 0.1323], ["W", 0.9669, 0.5388, 0.0568], ["Se", 0.6379, 0.2091, 0.9846], ["Se", 0.6363, 0.2053, 0.1332], ["W", 0.1334, 0.8723, 0.0553], ["Se", 0.7997, 0.5377, 0.9813], ["Se", 0.8021, 0.541, 0.1331], ["W", 0.1355, 0.3726, 0.0558], ["Se", 0.8003, 0.039, 0.9798], ["Se", 0.7994, 0.0338, 0.1308], ["O", 0.0984, 0.2903, 0.701], ["Sc", 0.5627, 0.8568, 0.3157], ["Sc", 0.3927, 0.7032, 0.4346], ["Sc", 0.7981, 0.2905, 0.5437], ["O", 0.877, 0.2293, 0.4645], ["Sc", 0.7241, 0.6811, 0.3222], ["N", 0.6985, 0.401, 0.8001], ["O", 0.0728, 0.0394, 0.7294], ["O", 0.897, 0.873, 0.3789], ["O", 0.3955, 0.3084, 0.5806], ["Sc", 0.7105, 0.5249, 0.4736], ["O", 0.9804, 0.0808, 0.8253], ["O", 0.1519, 0.6535, 0.6023], ["Ta", 0.0032, 0.9267, 0.8061], ["N", 0.1404, 0.9564, 0.8608], ["Ta", 0.7473, 0.7335, 0.66], ["O", 0.8296, 0.1202, 0.7146], ["O", 0.4131, 0.7995, 0.5749], ["Sc", 0.6718, 0.7429, 0.7995], ["N", 0.7314, 0.711, 0.5006], ["O", 0.8756, 0.2883, 0.8107], ["O", 0.1411, 0.3583, 0.4837], ["Sc", 0.2351, 0.6851, 0.3181], ["O", 0.7407, 0.5343, 0.3845], ["Sc", 0.8747, 0.021, 0.3148], ["O", 0.9023, 0.6012, 0.5154], ["Sc", 0.7104, 0.1444, 0.4077], ["N", 0.0554, 0.5088, 0.2779], ["O", 0.836, 0.2799, 0.3446], ["Sc", 0.2275, 0.1966, 0.3134], ["O", 0.7565, 0.3461, 0.6269], ["Sc", 0.2481, 0.107, 0.5708], ["Sc", 0.9845, 0.18, 0.5262], ["O", 0.6001, 0.5756, 0.6161], ["O", 0.3906, 0.5623, 0.4939], ["O", 0.3983, 0.8423, 0.3743], ["Sc", 0.6097, 0.9796, 0.5624], ["O", 0.6321, 0.1213, 0.5004], ["O", 0.4001, 0.1952, 0.3021], ["O", 0.5506, 0.2847, 0.697], ["O", 0.501, 0.0689, 0.8768], ["Sc", 0.0486, 0.6645, 0.4488], ["N", 0.3583, 0.234, 0.8195], ["O", 0.2864, 0.0881, 0.6594], ["O", 0.212, 0.6003, 0.7326], ["O", 0.324, 0.7419, 0.8356], ["Sc", 0.7325, 0.2914, 0.722], ["O", 0.3653, 0.0399, 0.5317], ["O", 0.3382, 0.3529, 0.3713], ["Sc", 0.9306, 0.781, 0.5491], ["O", 0.8789, 0.1562, 0.2492], ["N", 0.08, 0.8568, 0.4757], ["Sc", 0.8644, 0.5861, 0.7718], ["O", 0.8834, 0.6791, 0.2846], ["Sc", 0.5218, 0.4072, 0.7703], ["O", 0.7263, 0.8462, 0.282], ["O", 0.8453, 0.771, 0.8343], ["Sc", 0.641, 0.9488, 0.6955], ["O", 0.5417, 0.1762, 0.3972], ["O", 0.994, 0.4032, 0.567], ["O", 0.705, 0.6139, 0.7314], ["O", 0.6434, 0.8222, 0.6226], ["O", 0.201, 0.1519, 0.479], ["Sc", 0.4943, 0.9157, 0.8143], ["N", 0.9219, 0.4808, 0.7152], ["Sc", 0.1886, 0.5282, 0.5441], ["O", 0.5909, 0.8463, 0.4913], ["O", 0.0475, 0.0175, 0.2684], ["Sc", 0.0478, 0.3212, 0.2735], ["Sc", 0.8177, 0.09, 0.8038], ["Sc", 0.0274, 0.3529, 0.4101], ["O", 0.6034, 0.076, 0.7571], ["Ta", 0.0685, 0.9896, 0.4364], ["O", 0.5047, 0.5691, 0.8134], ["Sc", 0.4316, 0.0629, 0.6973], ["Sc", 0.3749, 0.5117, 0.3093], ["Sc", 0.5053, 0.1972, 0.4849], ["O", 0.1089, 0.1795, 0.5961], ["O", 0.4002, 0.6907, 0.2776], ["O", 0.3578, 0.379, 0.7204], ["Sc", 0.1916, 0.7552, 0.7752], ["O", 0.9146, 0.9922, 0.482], ["Sc", 0.3437, 0.5919, 0.7953], ["Sc", 0.5917, 0.3852, 0.6148], ["O", 0.1744, 0.0164, 0.365], ["Sc", 0.1958, 0.2515, 0.7746], ["O", 0.0262, 0.598, 0.8252], ["O", 0.2599, 0.5548, 0.3762], ["Sc", 0.9641, 0.0958, 0.6644], ["O", 0.1861, 0.407, 0.8115], ["O", 0.1239, 0.8903, 0.5869], ["O", 0.5082, 0.3745, 0.4502], ["O", 0.7072, 0.3772, 0.281], ["O", 0.2345, 0.3519, 0.2609], ["O", 0.8194, 0.1128, 0.5805], ["Sc", 0.3256, 0.366, 0.4619], ["Sc", 0.0509, 0.8413, 0.3105], ["Sc", 0.0494, 0.4156, 0.7515], ["O", 0.3212, 0.5404, 0.6128], ["O", 0.2639, 0.8476, 0.6876], ["Sc", 0.8928, 0.5132, 0.3324], ["Sc", 0.9445, 0.5289, 0.6256], ["Sc", 0.2561, 0.8365, 0.5489], ["O", 0.6589, 0.3589, 0.5291], ["O", 0.736, 0.9901, 0.3837], ["O", 0.5514, 0.0254, 0.6411], ["Sc", 0.4161, 0.0324, 0.3332], ["O", 0.9627, 0.4826, 0.4138], ["Ta", 0.7303, 0.8386, 0.4464], ["Sc", 0.1167, 0.9103, 0.675], ["Sc", 0.5175, 0.6688, 0.5625], ["O", 0.765, 0.8617, 0.7262], ["Sc", 0.2734, 0.3531, 0.6414], ["O", 0.5522, 0.5157, 0.2995], ["O", 0.2421, 0.8703, 0.2753], ["O", 0.9108, 0.8958, 0.6293], ["O", 0.0305, 0.7947, 0.7523], ["O", 0.8639, 0.66, 0.6312], ["O", 0.0802, 0.714, 0.3604], ["Ta", 0.3298, 0.0735, 0.8502], ["O", 0.34, 0.9724, 0.7836], ["O", 0.4785, 0.788, 0.7359], ["Sc", 0.5327, 0.3586, 0.3551], ["N", 0.5759, 0.0386, 0.2929], ["Sc", 0.7326, 0.2066, 0.2669], ["O", 0.6649, 0.9117, 0.8333], ["O", 0.5899, 0.7211, 0.388], ["Sc", 0.3204, 0.7132, 0.6587], ["O", 0.2239, 0.6881, 0.4832], ["O", 0.0461, 0.2145, 0.35], ["H", 0.0521, 0.5452, 0.2359], ["H", 0.027, 0.0151, 0.226], ["H", 0.2729, 0.8955, 0.2343], ["H", 0.679, 0.4227, 0.2528], ["H", 0.6986, 0.3692, 0.8431], ["H", 0.5824, 0.1546, 0.8711], ["H", 0.0455, 0.6113, 0.8678], ["H", 0.8615, 0.346, 0.8378]]}, "definitions": "The barrier for holes is the channel's valence edge less the insulator's, and that for electrons is the insulator's conduction edge less the channel's. By our own rule, the glass's valence edge passes over one filled level for every 20 anions, which in oxides usually puts it 0.2 to 0.7 eV under the highest, and with nitrogen can put it further. Its conduction edge passes over up to as many empty levels that are spread over fewer than ten atoms.", "run_times": ["r²SCAN and HSE06 on the channel in our DFT code, 2 runs (3 to 12 atoms): 24 to 45 s each on 16 vCPUs (AMD EPYC, Intel Xeon).", "melt, quench and vibrations of the glass with PET-MAD, 6 runs (106 atoms): 2,129 to 2,845 s each on 4 vCPUs (AMD EPYC).", "r²SCAN relaxation of the glass in our DFT code, 6 runs (106 atoms): 129 to 452 s each on 16 vCPUs (AMD EPYC).", "levels of the glass in our DFT code, once with HSE06 and twice with dielectric-dependent PBE0, 6 runs (106 atoms): 219 to 296 s each on 16 vCPUs (AMD EPYC).", "melt and quench of the film with PET-MAD, 16 runs (138 atoms): 1,621 to 3,573 s each on 4 vCPUs (AMD EPYC).", "relaxation of the sheet on the film with PET-MAD and D3, 16 runs (174 atoms): 411 to 830 s each on 4 vCPUs (AMD EPYC).", "r²SCAN+rVV10 relaxation of the stack in our DFT code, 16 runs (174 atoms): 95 to 420 s each on 16 vCPUs (AMD EPYC, Intel Xeon)."]}